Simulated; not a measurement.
{"formula": "ScNbO4", "space_group": "P2/c", "property": "point defect", "of": {"defect": "Nb vacancy"}, "method": {"name": "HSE06 supercell at one k-point, with the atoms relaxed from where r²SCAN left them after a search in PBEsol, and corrected for its size, with r²SCAN's changes of energy in a larger supercell of 240 atoms", "program": "VASP 6.6.1, with our DFT code for the band gap and the permittivities, and pydefect 0.10.1 for the correction", "known_error": "This sort of defect wasn't checked systematically, but donors' levels deeper than 0.1 eV were 0.3 eV from measured ones on average, and anion vacancies' 0.5 eV; those tests had no larger supercell and no relaxation in the hybrid."}, "notes": ["Charges from +3 to −5 were calculated, in a supercell of 96 atoms whose images lie 11.2 Å apart. There, at one mean-value k-point, away from Γ, VASP relaxed 82 defect structures with PBEsol, and then, with r²SCAN, the best at each charge that the defect held. A relaxation stops, often at its first step in the second functional, once it is predicted to gain under 4 meV more in the first or 8 meV in the second, and that gain is counted. One that runs out of steps may have up to 50 meV left. The size correction (after Kumagai and Oba) uses a static permittivity of 19 to 32 by axis.", "VASP then relaxed the perfect cell and ten of the defect's structures in HSE06, on the same lattice. The perfect cell's atoms moved by up to 0.02 Å, which gained 0.12 eV, and the defect's structures were given the same moves beforehand. The valence-band top is the perfect cell's highest level, moved by r²SCAN's step from its k-point to the true top. The gap of 5.21 eV is HSE06's by our DFT code on r²SCAN's structure, plus the 0.08 eV by which relaxing widened it at the cell's k-point.", "The remaining notes are on the crystal's structure and ground state.", "In a wide-gap oxide of Ti, V, Nb, Ta, Mo or W, the gap in r²SCAN is typically 0 to 15% below the measured edge of absorption, by our tests."], "caution": "Some of these results are doubtful; see the notes after them.", "values": {"stable_charges": null, "transition_levels": null}, "structure": {"cell": {"a": 4.821, "b": 5.689, "c": 5.093, "beta": 91.08}, "sites": [["Sc", "2e", 0, 0.1824, 0.25], ["Nb", "2f", 0.5, 0.6838, 0.25], ["O", "4g", 0.236, 0.1144, 0.5928], ["O", "4g", 0.2815, 0.3937, 0.0621]], "relaxed_in": "r²SCAN", "starting_structure": "a calculated one from the Materials Project"}, "ground_state": {"method": "r²SCAN", "program": "our DFT code", "energy_above_hull_meV_per_atom": 0, "magnetic_order": "none"}, "notes_on_the_results": {"notes": ["With r²SCAN, VASP also relaxed the states that are stable or nearly so in a larger supercell, of 240 atoms whose images lie 15.4 Å apart, and corrected them likewise. That changed their energies by −0.05 eV at +3, −0.04 eV at +2, −0.01 eV at +1, −0.03 eV at 0, −0.04 eV at −1, +0.17 eV at −2, +0.17 eV at −3, +0.20 eV at −4 and +0.18 eV at −5. HSE06 wasn't run in that cell, and its energies at those charges are given the same changes.", "Its levels in HSE06 aren't settled, since not every run finished soundly.", "Counting from the valence-band top, the study from r²SCAN's energies, in HSE06's gap of 5.13 eV on r²SCAN's structure, has (+3/+2) at 1.06 eV; (+2/0) at 1.10 eV; (0/−1) at 2.17 eV; (−1/−5) at 2.40 eV. Not all of that study's levels are settled.", "These further numbers aren't settled. By HSE06's own states, at +3, +1, 0, −1, −2, −3, −4 and −5, (+3/0) lies 1.22 eV above the valence-band top, the metastable (−4/−5) lies 1.88 eV above the valence-band top, (0/−1) lies 2.23 eV above the valence-band top and (−1/−5) lies 2.51 eV above the valence-band top."]}, "run_times": {"this_property": ["Our DFT code, r²SCAN single point (12 atoms, 72 k-points): 7 s on 4 vCPUs (AMD EPYC).", "Our DFT code, HSE06 single point with band energies (12 atoms, 40 k-points, bands at 12 k-points): 70 s on 16 vCPUs (AMD EPYC).", "Our DFT code, r²SCAN single point with band energies (12 atoms, 144 k-points, bands at 4 k-points): 11 s on 4 vCPUs (AMD EPYC).", "Our DFT code, r²SCAN DFPT Γ-point phonons, permittivity and Born charges with their ground state (12 atoms, 72 k-points, further k-points of its own for the field's response): 17 s on 16 vCPUs (AMD EPYC).", "pydefect, finite-size charge corrections, 122 runs: 2 to 5 s each on 4 vCPUs, summing to 5.1 min.", "Its runs, timed or not, include those on the perfect crystal, and the semilocal search for the defect's structures."]}}